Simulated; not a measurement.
{"film": "amorphous In–Ga–Zn oxide (In:Ga:Zn = 10:1:1)", "defect": "one H in an oxygen vacancy", "method": "Plane-wave PAW DFT in VASP 6.6.1, with the potentials In_d, Ga_d_GW, Zn, O and H, at 450 eV, in a periodic amorphous cell of about 72 metal atoms, made self-consistent at the one k-point (¼, ¼, ¼). Each run begins with a rough one in PBEsol, which in a charged cell gives a BRMIX warning, as it starts from neutral atoms. Every run is a single point at a structure that r²SCAN relaxed in our DFT code, in a cell that a learned potential had quenched. A defect's structure is a minimum from a search about one site. It needn't be the lowest there, nor its charge the stable one. The cell has one defect for about 100 O, and a uniform background cancels any charge. Its O are matched to the perfect film's by the least movement, which also names any vacant site, and a distance from the defect is from the nearest of that site and its H. r²SCAN and LAK are meta-GGAs, and HSE06 is a screened hybrid. A quadrupole coupling, as NMR sees it, is C_Q = eQV_zz/h, where V_zz is the largest principal value in size of the electric field gradient at the nucleus, with the atoms at rest and no spin. η is that tensor's asymmetry, from 0 to 1, and near 1 the sign of C_Q means little. Q is 2.85783 for ²H, −25.58 for ¹⁷O, 772 for ¹¹⁵In, 107 for ⁷¹Ga and 122 for ⁶⁷Zn, in mb (Pyykkö, Mol. Phys. 116, 1328, 2018), the last good to 8%. The cores are frozen, so their polarisation is left out. The atoms described are any H, any hydroxyl's O, the nearest metal to any H on metal and, where electrons are trapped, the nearby metal or pair of metals whose spheres gain most s electrons in r²SCAN. Beside an H, those must also match the metals that hold the electrons in our DFT code. If that leaves no O or no metal, the most changed one is added, which is that within 4 Å whose 1s level the defect moves most, up or down. In, Ga and Zn count as bonded to O within 2.65, 2.35 and 2.5 Å, and to H within 2.45, 2.2 and 2.25, and H to O within 1.3.", "film's_making": "The film is modelled by 7 cubic, periodic and stoichiometric cells of 177 atoms, with no surface and no hydrogen of their own. A learned potential cooled each from a melt, at 30 K/ps from 1,900 to 700 K, at no pressure. Most compositions were cooled more slowly, but those like this one then tend to crystallise. 1 more of this film's cells was dropped for beginning to crystallise. r²SCAN relaxed the cells to zero pressure, though a cube keeps a shear stress of about 1 GPa, and aged them: it put a vacancy (neutral, and +2) or a proton at each O, or a hydride beside each metal atom, relaxed, undid that and relaxed again, and kept any form that was over 0.04 eV lower with no O–O or metal–metal bond. A wider search can still find lower ones. A sputtered or ALD film isn't made so, and its structure may differ.", "known_errors": "Against PySCF's r²SCAN with all electrons in 11 small molecules, the gradients at In, Ga and Zn were on average 10 to 12% too small with the usual potentials, and 2 to 4% with semicore ones, which free the next s and p shells. With either they were about 4% too small at O, and 3% too large at H. In four cells of amorphous InGaZnO₄, semicore potentials raised In's by 10%, Ga's by 9% and Zn's by 4%. No value here is corrected for that. In five defects' cells with the usual potentials, a cutoff of 600 eV or four k-points moved an element's in r²SCAN by under 1% on average. No larger cell was tried, and no second code has repeated a film.", "lab_check": "Against seven measured couplings of Zn, Ga and O in crystalline oxides and hydroxides, r²SCAN's median miss was 20%, which misses our bar of 15%, LAK's 20% and HSE06's 18%. r²SCAN's were 20 to 26% too small at three Ga, 43% at the one Zn, and up to 17% too large at three O. With semicore potentials, which we tried afterwards, its median miss was 18%. We found none at In or H, or in a film.", "series": "Quadrupole couplings: single H atoms in oxygen vacancies in amorphous In–Ga–Zn oxide (In:Ga:Zn = 10:1:1)", "cell": {"name": "cell 6, site 79", "atoms_with_no_defect": "In60 Ga6 Zn6 O105", "side_Å": 13.31, "film's_density_g/cm³": 6.57}, "charge": "+1", "hydrogen_is": "H on metal", "metals_about_the_vacant_site_in_the_perfect_film": "In4", "atoms_within_4_Å_of_the_defect_or_described_below,_by_their_numbers_in_this_cell,_xyz_in_Å": "the vacant site: -0.17 0.76 0.27; H 176: 0.00 0.00 0.00; In 1: -1.04 0.00 -1.38; O 143: -0.84 2.28 1.97; In 21: -1.24 3.00 0.08; O 125: 2.32 -1.08 -0.14; In 46: -0.56 0.31 2.80; O 95: -1.50 2.07 -1.81; O 173: 1.56 0.23 2.59; O 155: -2.85 -0.77 -0.69; O 93: -0.30 -3.22 0.52; O 112: 0.59 3.91 -0.63; In 26: 3.17 0.65 0.96; O 167: -2.76 0.18 2.36; In 39: 0.84 -3.03 -1.23; O 81: 1.50 -1.62 -2.60; O 89: 2.49 2.59 1.52; O 86: -0.90 -0.17 -3.45; O 154: 1.43 1.72 -2.95; Ga 63: 3.14 -0.93 -1.90; O 166: -3.72 2.13 0.16; O 107: -0.88 -1.84 3.31", "nuclei": [{"nucleus": "²H of atom 176", "is": "an H on metal", "neighbours_(and_how_many_O_each_metal_has)": "In at 1.73 Å (3 O); nearest O at 2.56 and 3.03 Å", "C_Q_MHz": {"r²SCAN": 0.061, "LAK": 0.064, "HSE06": 0.061}, "η": {"r²SCAN": 0.03, "LAK": 0.02, "HSE06": 0.03}}, {"nucleus": "¹⁷O of atom 89", "is": "the most changed O within 4 Å", "neighbours_(and_how_many_O_each_metal_has)": "In at 2.04 Å (6 O), In at 2.12 Å (6 O), In at 2.13 Å (6 O)", "from_the_defect_Å": 3.47, "in_the_perfect_film": "In at 2.04 Å (6 O), In at 2.10 Å (6 O), In at 2.12 Å (5 O)", "moved_from_there_Å": 0.28, "in_the_perfect_film_in_r²SCAN": {"C_Q_MHz": 5.48, "η": 0.22}, "C_Q_MHz": {"r²SCAN": 5.88, "LAK": 5.46, "HSE06": 6.19}, "η": {"r²SCAN": 0.36, "LAK": 0.39, "HSE06": 0.35}}, {"nucleus": "¹¹⁵In of atom 1", "is": "the nearest metal to an H on metal", "neighbours": "O at 2.08, 2.09 and 2.16 Å; H at 1.73 Å; nearest metal In at 3.35 Å", "from_the_defect_Å": 1.73, "in_the_perfect_film": "O at 2.06, 2.09, 2.11 and 2.15 Å; nearest metal In at 3.23 Å", "moved_from_there_Å": 0.14, "in_the_perfect_film_in_r²SCAN": {"C_Q_MHz": 308, "η": 0.36}, "C_Q_MHz": {"r²SCAN": -403, "LAK": -394, "HSE06": -422}, "η": {"r²SCAN": 0.65, "LAK": 0.66, "HSE06": 0.66}}], "other_atoms_within_4_Å": {"columns": "the atom (and its neighbours), its distance from the defect in Å, C_Q in MHz in the perfect film in r²SCAN, the same here in r²SCAN, LAK and HSE06, and η here in r²SCAN", "rows": ["O 143 (In3, was In4) 2.38 -1.75 6.35 5.92 6.65 0.51", "In 21 (5 O) 2.49 191 -192 -190 -204 0.94", "O 125 (In2Ga, was In3Ga) 2.56 1.65 3.07 2.91 3.17 0.60", "In 46 (5 O, was 6 O) 2.60 -178 215 211 228 0.05", "O 95 (In3Zn) 2.79 -1.74 2.61 2.54 2.73 0.87", "O 173 (In4) 2.94 -3.59 -4.21 -3.99 -4.38 0.49", "O 155 (In3) 3.03 -3.73 3.44 3.21 3.66 0.78", "O 93 (In3) 3.28 3.95 4.24 3.79 4.58 0.43", "O 112 (In3Zn) 3.36 2.79 2.98 2.64 3.23 0.42", "In 26 (6 O, was 5 O) 3.37 298 -235 -231 -250 0.72", "O 167 (In3Zn) 3.37 4.91 4.85 4.59 5.08 0.26", "In 39 (5 O, was 6 O) 3.38 170 234 232 245 0.63", "O 81 (In2Ga) 3.41 4.33 5.07 4.67 5.36 0.62", "O 86 (In4) 3.57 -2.91 -1.86 -1.78 -1.94 0.84", "O 154 (In3) 3.70 3.20 3.35 3.04 3.54 0.18", "Ga 63 (5 O) 3.78 18.8 24.0 24.2 24.9 0.82", "O 166 (In3Zn, was In2Zn) 3.81 2.77 2.69 2.50 2.89 0.20", "O 107 (In3Zn) 3.89 2.06 -2.37 -2.22 -2.55 0.66"]}, "run_times": ["r²SCAN ground state, with core levels and field gradients, in VASP, 2 runs (177 atoms): 793 to 811 s each on 16 vCPUs (AMD EPYC).", "LAK ground state, with core levels and field gradients, in VASP (177 atoms): 965 s on 16 vCPUs (AMD EPYC).", "HSE06 ground state, with core levels and field gradients, in VASP (177 atoms): 3,879 s on 16 vCPUs (AMD EPYC)."]}